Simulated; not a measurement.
{"reaction": "SnMe(OMe)3 → SnMe(OMe)2 + OMe", "what": "Loss of OMe from trimethoxo(methyl)tin as a radical, in the gas", "ligands": {"Me": "methyl", "OMe": "methoxo"}, "about": "Each species is calculated as one uncharged molecule in vacuum, in its lowest form found, whatever its form in a real solid, liquid or vapour. Molecules are chosen to fill series, and some have never been made.", "series": ["Loss of OMe from MMe(OMe)3 as a radical, in the gas", "Loss of X from SnMeX3 as a radical, in the gas", "Loss of OMe from Sn(OMe)ₙMe₄₋ₙ as a radical, in the gas"], "method": {"program": "The DFT code, in Gaussian basis sets, with all electrons and scalar relativity (X2C).", "structures": "Shapes, conformers and spins were searched with the learned potential OrbMol-v2. The lowest few of each spin were then relaxed in PBE0-D3(BJ), which also gave the harmonic vibrations. That used x2c-TZVPPall on C and H, and the energies' basis on other atoms.", "energies": "Single points on those structures, each with a search for lower electronic states, in x2c-TZVPPall (quadruple zeta from K on) with added diffuse functions, and with no counterpoise correction. Open shells are unrestricted, and so is a singlet where that lowers it. Each species has the spin that is lowest in ωB97M-V, which is the main method. ωB97M(2) is a double hybrid.", "CCSD(T)": "On restricted Hartree–Fock orbitals, in x2c-TZVPPall, plus MP2's change on going to x2c-QZVPPall with added diffuse functions. Hf to Hg instead have cc-pwCVTZ-PP and cc-pwCVQZ-PP, with core potentials. The valence is correlated, with any shells just under it, and the rest is frozen. It isn't extrapolated to a complete basis.", "thermal_terms": "An ideal gas at 1 bar, of rigid rotors with PBE0-D3(BJ)'s unscaled harmonic vibrations. The entropy of modes under about 100 cm⁻¹ is damped by Grimme's formula. Only one conformer counts, so entropies and free energies of floppy molecules are rough. All the methods share these terms, and the spin–orbit shift.", "charges_and_bond_orders": "Intrinsic charges and spin populations come from the DFT code's own form of intrinsic atomic orbitals, and bond orders are Wiberg–Mayer indices in similar orbitals.", "spin_orbit_coupling": "Its shift is that of self-consistent two-component PBE0, in a triple-zeta basis with spin–orbit core potentials on heavy atoms. A light degenerate radical has its first-order lowering instead, and a free F, Cl or Br atom has its hydride's shift plus that lowering (an atom's from the DFT code's built-in PBE atom)."}, "check_against_measurements": "This reaction counts as unchecked, as the check had too few cases like it. On 36 measured main-group bond enthalpies (nearly all to H, halogens or alkyls, and none of them to Ga or In), ωB97M-V is off by a mean of 10 kJ/mol (3.1%), and passes the marks that were set beforehand.", "check_of_the_search": "Of 139 random reactions that were searched again, with 2.5 times the effort and other random starts, 0 of 263 species and 2 of 32 saddles came out over 4 kJ/mol lower. The largest fall in a barrier was 41 kJ/mol (13%). The reaction enthalpies moved by a mean of 0.1 kJ/mol (0.04%). That leaves out 1 whose repeat hadn't ended.", "products_less_reactants": {"enthalpy_at_298_K_kJ_per_mol": {"ωB97M-V": 319.2, "PBE0-D3(BJ)": 299.4, "r²SCAN-D4": 290.5, "ωB97M(2)": 329.8, "CCSD(T)": 334.4}, "agreement": "The 5 values agree on its sign. They span 44 kJ/mol, or 14% of ωB97M-V's.", "its_parts_kJ_per_mol": {"ωB97M-V electronic energy": 335.4, "spin–orbit shift": -1.0, "PBE0-D3(BJ) zero-point energy": -17.8, "heating to 298 K": 2.6}, "PBE0-D3(BJ)_entropy_at_298_K_J_per_mol_K": 190, "ωB97M-V_Gibbs_energy_at_1_bar_kJ_per_mol": {"298 K": 263, "500 K": 223, "700 K": 185}, "D3(BJ)_dispersion's_part_of_PBE0's_value_kJ_per_mol": 10.7}, "the_broken_bond_in_PBE0-D3(BJ)": {"ligand": "OMe", "distances_Å": {"Sn–O": 1.961}, "bond_order": 0.7, "relaxed_force_constant_N_per_m": 315, "ligand's_intrinsic_charge_e": -0.49, "ligand's_Bader_charge_e": -0.65, "electronic_energy_to_part_the_unrelaxed_fragments_kJ_per_mol": 334, "their_relaxation_afterwards_kJ_per_mol": {"the rest": -14, "the ligand": -6}}, "ceilings_on_the_rate": {"method": "A rough ceiling, as no path was searched: the equilibrium constant, times the rate at which the two products would rejoin if every collision of hard spheres 5 Å across did so, and at most kT/h. A barrier to rejoining, a change of spin or the need to line up makes the real rate lower, perhaps by powers of ten. It's the forward rate alone, in the high-pressure limit, so a small molecule at a reactor's pressure can be far slower, and a surface far faster. The rates aren't checked against measurements, and an error of 10 kJ/mol changes one 8-fold at 300 °C. The methods share their entropies, whose error can be tenfold too, and isn't in the spread.", "200 °C": {"log10_of_the_rate_per_s": {"ωB97M-V": -15.4, "PBE0-D3(BJ)": -13.2, "r²SCAN-D4": -12.2, "ωB97M(2)": -16.5, "CCSD(T)": -17.1}, "spread_across_methods_in_powers_of_ten": 4.8, "in_ωB97M-V": {"set_by": "the products' parting", "ΔH_kJ_per_mol": 318, "log10_of_the_prefactor_of_exp(−ΔH/RT)_per_s": 19.8}}, "300 °C": {"log10_of_the_rate_per_s": {"ωB97M-V": -9.3, "PBE0-D3(BJ)": -7.4, "r²SCAN-D4": -6.6, "ωB97M(2)": -10.2, "CCSD(T)": -10.6}, "spread_across_methods_in_powers_of_ten": 4.0, "in_ωB97M-V": {"set_by": "the products' parting", "ΔH_kJ_per_mol": 318, "log10_of_the_prefactor_of_exp(−ΔH/RT)_per_s": 19.7}}, "400 °C": {"log10_of_the_rate_per_s": {"ωB97M-V": -5.0, "PBE0-D3(BJ)": -3.4, "r²SCAN-D4": -2.7, "ωB97M(2)": -5.8, "CCSD(T)": -6.1}, "spread_across_methods_in_powers_of_ten": 3.4, "in_ωB97M-V": {"set_by": "the products' parting", "ΔH_kJ_per_mol": 317, "log10_of_the_prefactor_of_exp(−ΔH/RT)_per_s": 19.6}}}, "species": [{"species": "SnMe(OMe)3", "name": "trimethoxo(methyl)tin", "formula": "C4H12O3Sn", "spin": "singlet", "starts_relaxed": {"by the learned potential": 36, "by DFT, until clearly higher": 2}, "in_PBE0-D3(BJ)": {"bonds_to_the_centre": [{"ligand": "Me", "count": 1, "distances_Å": {"Sn–C": 2.107}, "bond_order": 0.9, "relaxed_force_constant_N_per_m": 235, "ligand's_intrinsic_charge_e": -0.22}, {"ligand": "OMe", "count": 3, "distances_Å": {"Sn–O": 1.961}, "bond_order": 0.7, "relaxed_force_constant_N_per_m": 315, "ligand's_intrinsic_charge_e": -0.49}], "angles_degrees": {"C–Sn–O": [112], "O–Sn–O": [107]}, "centre's_charge_e": {"intrinsic": 1.7, "Bader": 2.22}, "dipole_moment_D": 0.27, "highest_filled_level_eV": -7.64, "orbital_gap_eV": 6.84, "zero_point_energy_kJ_per_mol": 422.6, "entropy_at_298_K_J_per_mol_K": 488, "strongest_harmonic_infrared_bands_[cm⁻¹,km/mol]": [[559, 176], [1103, 207], [1125, 345], [2997, 218], [3053, 125]], "atoms_Å": "Sn 0.000 0.000 0.000; C -1.257 -0.187 1.680; H -0.814 0.351 2.515; H -2.232 0.234 1.442; H -1.360 -1.241 1.930; C -0.390 -0.612 -2.847; O -0.997 -0.098 -1.686; H 0.118 -1.566 -2.666; H 0.340 0.088 -3.273; H -1.169 -0.780 -3.595; C 1.313 2.318 -1.238; O 0.961 1.709 -0.018; H 2.172 1.824 -1.709; H 1.591 3.356 -1.036; H 0.486 2.323 -1.957; C 2.621 -1.161 -0.646; O 1.361 -1.411 -0.069; H 3.070 -0.229 -0.283; H 3.289 -1.984 -0.380; H 2.569 -1.110 -1.741"}}, {"species": "SnMe(OMe)2", "name": "dimethoxo(methyl)tin", "formula": "C3H9O2Sn", "spin": "doublet", "⟨S²⟩_in_ωB97M-V": 0.756, "starts_relaxed": {"by the learned potential": 32, "by DFT, until clearly higher": 3}, "in_PBE0-D3(BJ)": {"bonds_to_the_centre": [{"ligand": "Me", "count": 1, "distances_Å": {"Sn–C": 2.159}, "bond_order": 0.9, "relaxed_force_constant_N_per_m": 176, "ligand's_intrinsic_charge_e": -0.21}, {"ligand": "OMe", "count": 2, "distances_Å": {"Sn–O": 1.985}, "bond_order": 0.76, "relaxed_force_constant_N_per_m": 276, "ligand's_intrinsic_charge_e": -0.48}], "angles_degrees": {"C–Sn–O": [102, 103], "O–Sn–O": [105]}, "centre's_charge_e": {"intrinsic": 1.16, "Bader": 1.55}, "centre's_intrinsic_spin_population": 0.59, "dipole_moment_D": 1.18, "highest_filled_level_eV": -6.07, "orbital_gap_eV": 2.76, "zero_point_energy_kJ_per_mol": 309.3, "entropy_at_298_K_J_per_mol_K": 444, "strongest_harmonic_infrared_bands_[cm⁻¹,km/mol]": [[515, 125], [1109, 106], [1128, 282], [2992, 203], [3045, 98]], "atoms_Å": "Sn 0.000 0.000 0.000; C 1.241 -0.340 -1.733; H 1.237 -1.418 -1.891; H 2.251 0.016 -1.548; H 0.800 0.174 -2.585; C 0.045 -1.669 2.524; O 0.489 -1.498 1.206; H 0.509 -2.573 2.929; H 0.331 -0.832 3.174; H -1.043 -1.791 2.591; C -2.828 -0.994 0.106; O -1.808 -0.445 -0.684; H -3.174 -0.300 0.882; H -3.681 -1.218 -0.540; H -2.520 -1.927 0.594"}}, {"species": "OMe", "name": "methoxyl radical", "formula": "CH3O", "smiles": "C[O]", "spin": "doublet", "⟨S²⟩_in_ωB97M-V": 0.754}], "run_times": ["search over shapes, conformers and spins, with the learned potential OrbMol-v2, 3 runs (5 to 20 atoms): 16 to 199 s each on 4 vCPUs (AMD EPYC).", "PBE0-D3(BJ) relaxations and vibrations, in the DFT code, 2 runs (15 to 20 atoms): 294 to 343 s each on 8 vCPUs (AMD EPYC).", "single points in four functionals, with PBE0's charges and bond orders, in the DFT code, 2 runs (15 to 20 atoms): 63 to 117 s each on 8 vCPUs (AMD EPYC).", "PBE0-D3(BJ) relaxations and vibrations, in the DFT code (5 atoms): 26 s on 4 vCPUs (AMD EPYC).", "single points in four functionals, with PBE0's charges and bond orders, in the DFT code (5 atoms): 17 s on 4 vCPUs (AMD EPYC).", "PBE0 single points without and with spin–orbit coupling, in the DFT code (20 atoms): 16 s on 8 vCPUs (AMD EPYC).", "CCSD(T) in a triple-zeta basis, and MP2 in a quadruple-zeta one, in the DFT code (20 atoms): 249 s on 32 vCPUs (AMD EPYC).", "PBE0 single points without and with spin–orbit coupling, in the DFT code, 2 runs (5 to 15 atoms): 7 to 67 s each on 4 vCPUs (AMD EPYC).", "CCSD(T) in a triple-zeta basis, and MP2 in a quadruple-zeta one, in the DFT code (15 atoms): 462 s on 16 vCPUs (Intel Xeon).", "CCSD(T) in a triple-zeta basis, and MP2 in a quadruple-zeta one, in the DFT code (5 atoms): 16 s on 4 vCPUs (AMD EPYC).", "PBE0-D3(BJ) single points of the two unrelaxed fragments, in the DFT code (15 atoms): 11 s on 4 vCPUs (AMD EPYC)."]}